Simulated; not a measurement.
{"formula": "Fe2TiSi", "space_group": "Fm-3m", "property": "point defect", "of": {"defect": "In on Si's site"}, "method": {"name": "r²SCAN supercell at one k-point, searched from several starting structures in PBEsol, corrected for its size, and set against HSE06's band edges", "program": "VASP 6.6.1, with our DFT code for the band edges and the permittivity, and pydefect 0.10.1 for the correction", "known_error": "Twenty-four acceptors' levels were 0.26 eV from measured ones on average, and mostly too deep; formation energies were 0.5 eV off for Schottky and Frenkel pairs, nearly all in halides, and a like calculation of neutral oxygen vacancies was 0.8 eV off."}, "notes": ["Charges from +1 to −1 were calculated, in a supercell of 64 atoms whose images lie 9.8 Å apart. There, at one mean-value k-point, away from Γ, VASP relaxed seven defect structures with PBEsol, and then, with r²SCAN, the best at each charge that the defect held. A relaxation stops, often at its first step in the second functional, once it is predicted to gain under 4 meV more in the first or 8 meV in the second, and that gain is counted. One that runs out of steps may have up to 50 meV left. The size correction (after Kumagai and Oba) uses a static permittivity of 49.", "This method can miss carriers that trap themselves on low-spin Co in its oxides, so it may miss one on Fe here, and a shallow level may in truth be deep.", "Only the nearest neighbours are listed, so longer bonds may be left out. HSE06 may make the gap of a non-magnetic compound of Fe far too wide, as it does pyrite's by over 1 eV, so levels may lie nearer one edge or both than is given. The edges' error also passes into the formation energies of charged states, and of those with a shallow or localised carrier.", "The remaining notes are on the crystal's structure and ground state.", "In an intermetallic compound, boride, carbide or silicide of a transition metal, the gap in r²SCAN can be too wide as well as too narrow."], "values": {"host_band_gap_eV": 1.93, "stable_charges": [0, -1], "transition_levels": [{"charges": "0/-1", "above_valence_band_eV": 0.0, "below_conduction_band_eV": 1.93, "kind": "shallow acceptor"}], "formation_energy_with_fermi_level_at_valence_band_top_eV": {"0": 2.58, "-1": 2.58}, "formation_energy_with_fermi_level_in_mid_gap_eV": 1.62, "growth_for_these_energies": {"favours_the_defect": "most", "chemical_potentials_from_elements_at_0_K_eV": {"In": -0.03, "Si": -1.29}, "in_equilibrium_with": ["elemental Fe", "solid Ti₂Fe₃Si (structure by analogy)", "solid Ti₂In₅ from the Materials Project"]}}, "structure": {"cell": {"a": 5.644}, "sites": [["Fe", "8c", 0.25, 0.25, 0.25], ["Ti", "4a", 0, 0, 0], ["Si", "4b", 0.5, 0.5, 0.5]], "relaxed_in": "r²SCAN", "starting_structure": "a calculated one from the Materials Cloud three-dimensional crystals database, as copied in the data set Massive Atomic Diversity"}, "ground_state": {"method": "r²SCAN", "program": "our DFT code", "energy_above_hull_meV_per_atom": 0, "magnetic_order": "none"}, "notes_on_the_results": {"notes": ["Aligned by the mean electrostatic potential, HSE06's valence-band top lies 0.52 eV below r²SCAN's, and its conduction-band bottom 0.64 eV above r²SCAN's, whose gap is 0.77 eV with the supercell's settings. Unless it is said below, a deep level stays put while those edges move, so its depth changes by that edge's shift.", "The level (0/−1) is shallow: no deeper state of its hole was found by a search that began in PBEsol, and a hydrogen-like model with a calculated band mass of 0.6 free-electron masses binds it by under 0.01 eV.", "At a charge of −1, it has 8 Fe at 2.53 Å and 6 Ti at 2.85 Å, where Si had 8 Fe at 2.44 Å and 6 Ti at 2.82 Å."]}, "run_times": {"this_property": ["Our DFT code, r²SCAN single point (4 atoms, 6×6×6 k-mesh): 4 s on 4 vCPUs (AMD EPYC).", "Our DFT code, HSE06 single point with band energies (4 atoms, 7×7×7 k-mesh, bands at 1 k-point): 14 s on 16 vCPUs (AMD EPYC).", "Our DFT code, r²SCAN single point with band energies (4 atoms, 432 k-points, bands at 4 k-points): 4 s on 4 vCPUs (AMD EPYC).", "Our DFT code, r²SCAN DFPT Γ-point phonons, permittivity and Born charges with their ground state (4 atoms, 8×8×8 k-mesh, further k-points of its own for the field's response): 17 s on 4 vCPUs (AMD EPYC).", "pydefect, finite-size charge corrections, 6 runs: 2 s each on 4 vCPUs (AMD EPYC), summing to 12 s.", "Its runs, timed or not, include those on the perfect crystal, and any on an element, but not those behind its hull of competing phases."]}}